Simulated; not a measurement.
{"formula": "YSc2Ni", "space_group": "Pnma", "property": "magnetic ground state among collinear orders", "method": {"name": "r²SCAN", "program": "dft", "known_error": "On metals with no moment on V to Ni or in an f shell in our tests, it told rightly whether a magnet has a net moment or is an antiferromagnet in 4 of 7, gave moments to 7 of 18 that have no magnetic order, and made weak magnets' moments several times too large. Its competing phases and elements may have used any of our builds. Put on one zero, their energies agreed within 0.13 meV per atom in nine of ten, but about one magnetic run in fifty ended in another state."}, "notes": ["The moments are spins alone, and a site's is that within a sphere whose radius is about 0.4 of its atom's shortest bond.", "The polarisation is averaged over about 0.1 eV."], "caution": "Some of these results are doubtful; see the notes after them.", "structure": {"cell": {"a": 6.498, "b": 9.365, "c": 5.927}, "sites": [["Y", "4c", 0.0291, 0.25, 0.13], ["Sc", "8d", 0.1705, 0.0638, 0.6779], ["Ni", "4c", 0.3925, 0.25, 0.9175]], "relaxed_in": "r²SCAN", "starting_structure": "a calculated one from the Alexandria database"}, "values": {"magnetic_order": "ferromagnetic", "kind_of_order_is_decided_in_this_method": false, "net_moment_μB_per_formula_unit": 0.81, "magnetisation_T": 0.11, "site_moments_μB": {"Y": 0.07, "Sc": 0.1, "Ni": 0.09}, "spin_polarisation_at_fermi_level_percent": 32, "list_of_orders": [{"order": "parallel spins", "energy_meV_per_magnetic_atom": 0}, {"order": "no moments", "energy_meV_per_magnetic_atom": 12.7}]}, "ground_state": {"method": "r²SCAN", "program": "dft", "energy_above_hull_meV_per_atom": 23}, "notes_on_the_results": {"notes": ["By their coarse meshes of k-points, the list's energies can be several meV off.", "The magnetic order is undecided, since a rougher run with opposed spins, which are slight within the atomic spheres, ended near or below parallel spins and wasn't followed up. The values are for the lowest of the other states. DFT often gives a metal weak moments that the real one lacks, so this one's may not be real.", "No state is clearly lower than this one, of those found from seven collinear starts. The list's distances and energies, per Y or Sc or Ni atom, are from rougher runs with fewer k-points, on the structure relaxed from parallel spins. With the two compared states relaxed and with the full k-points, the best other state lies 8.8 meV per Y or Sc or Ni atom higher. One rougher run, whose opposed spins are slight within the atomic spheres, ended 3.9 meV per Y or Sc or Ni atom above parallel spins, and isn't counted among the other states. So parallel spins may lead by less or not at all."]}}